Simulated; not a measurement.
{"formula": "Pa2MoSi2", "space_group": "P4/mbm", "property": "plasma frequency and Fermi velocity", "method": {"name": "r²SCAN", "program": "The DFT code and BoltzTraP2 26.3.1", "known_error": "In our tests on 28 metals, its plasma frequencies missed the measured ones by 13% in the median and were mostly too high, most of all in the magnets Fe and FeSn, at 1.7 and 2.6 times the measured."}, "notes": ["BoltzTraP2 interpolated the bands from 273 irreducible k-points. The sums over the Fermi surface are at 300 K, without spin–orbit coupling. The plasma frequency is Drude's, unscreened. All electrons are taken to have one mean free path λ, which isn't calculated. Correlations that make electrons heavier are left out.", "In reality an actinide's 5f bands are much changed by spin–orbit coupling and by correlation, which are left out, so these figures are only a rough guide wherever those bands reach the Fermi level.", "The remaining notes are on the crystal's structure and ground state.", "Few compounds of Pa have been made, so a missing competing phase is likelier than usual.", "DFT can miss strong correlation in the 5f bands of protactinium, so the real states at the Fermi level may be quite different."], "caution": "The crystal's structure or ground state is in some doubt; see the notes after the results.", "structure": {"cell": {"a": 6.743, "c": 4.293}, "sites": [["Pa", "4g", 0.1771, 0.6771, 0], ["Mo", "2b", 0, 0, 0.5], ["Si", "4h", 0.3731, 0.8731, 0.5]], "relaxed_in": "r²SCAN", "starting_structure": "a calculated one from the Alexandria database"}, "values": {"plasma_frequency_eV": 2.96, "rms_fermi_velocity_1e5_m_per_s": 2.67, "resistivity_times_mean_free_path_1e-16_ohm_m2": 16.4, "lowest_plasma_frequency_eV": 2.91, "highest_plasma_frequency_eV": 3.06, "resistivity_times_mean_free_path_along_best_axis_1e-16_ohm_m2": 14.2, "resistivity_times_mean_free_path_along_worst_axis_1e-16_ohm_m2": 17.8}, "ground_state": {"method": "r²SCAN", "program": "dft", "energy_above_hull_meV_per_atom": 42, "magnetic_order": "none"}, "notes_on_the_results": {"notes": ["The plasma frequency is 2.91 eV in the ab plane and 3.06 along c, with a root mean square of 2.96. On their own k-mesh, these sums have 0.91 states per eV and atom at the Fermi level.", "The resistivity times λ is 17.8 × 10⁻¹⁶ Ω m² in the ab plane and 14.2 along c, with a harmonic mean of 16.4.", "The remaining notes are on the crystal's structure and ground state.", "The crystal lies 42 meV per atom above another structure of this formula, one built by analogy with a form of Pa₂OsSi₂, in space group Immm."]}, "run_times": {"this_property": ["r²SCAN single point with band energies (10 atoms, 216 k-points, bands at 48 k-points): 10 s on 4 vCPUs (AMD EPYC).", "r²SCAN single point with band energies, 4 runs (10 atoms, 216 k-points): from 9 s (bands at 273 k-points) to 32 s (bands at 320 k-points) on 16 vCPUs, summing to 64 s.", "BoltzTraP2, band interpolation and Boltzmann transport, 3 runs (10 atoms, 10 bands): from 3 s (48 irreducible k-points) to 3 s (273 irreducible k-points) on 4 vCPUs (Intel Xeon), summing to 9 s.", "Together these used 18 vCPU-minutes."]}}